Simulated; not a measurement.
{"film": "amorphous InGaZnO₄", "defect": "an oxygen vacancy", "method": "Plane-wave PAW DFT in VASP 6.6.1, with the potentials In_d, Ga_d_GW, Zn, O and H, at 450 eV, in a periodic amorphous cell of about 72 metal atoms, made self-consistent at the one k-point (¼, ¼, ¼). Each run begins with a rough one in PBEsol, which in a charged cell gives a BRMIX warning, as it starts from neutral atoms. Every run is a single point at a structure that r²SCAN relaxed in our DFT code, in a cell that a learned potential had quenched. A defect's structure is a minimum from a search about one site. It needn't be the lowest there, nor its charge the stable one. The cell has one defect for about 100 O, and a uniform background cancels any charge. Its O are matched to the perfect film's by the least movement, which also names any vacant site, and a distance from the defect is from the nearest of that site and its H. r²SCAN and LAK are meta-GGAs, and HSE06 is a screened hybrid. A hyperfine coupling, as ESR or ENDOR sees it, is between the cell's one unpaired electron and a nucleus, with the atoms at rest, scalar relativity and no spin–orbit coupling. It has an isotropic (Fermi contact) part and a dipolar one, and its principal values include both. The core's polarisation is included for O, and left out for the metals. The nuclear g-factors are 5.586 for ¹H, −0.758 for ¹⁷O, 1.231 for ¹¹⁵In, 1.344 for ⁶⁹Ga and 0.350 for ⁶⁷Zn, from PySCF's table. An atom's spin is that within its own sphere, so the atoms' spins add up to less than one, and H's small sphere holds only about 37% of a neutral H atom's. The spread is the share of the atoms over which the spin lies, by the participation ratio of their spins' sizes. The pattern's standard deviation is that in field of all the ESR lines together, resolved splittings included, from the couplings of all the cell's In, Ga and H, taken as those isotopes, over all directions, at a g of 2 and in a much greater field. It isn't one line's width, and where one nucleus gives most of it, ESR may see separate lines. In, Ga and Zn count as bonded to O within 2.65, 2.35 and 2.5 Å, and to H within 2.45, 2.2 and 2.25, and H to O within 1.3.", "film's_making": "The film is modelled by 8 cubic, periodic and stoichiometric cells of 168 atoms, with no surface and no hydrogen of their own. A learned potential cooled each from a melt, at 10 K/ps from 1,900 to 700 K, at no pressure. r²SCAN relaxed the cells to zero pressure, though a cube keeps a shear stress of about 1 GPa, and aged them: it put a vacancy (neutral, and +2) or a proton at each O, or a hydride beside each metal atom, relaxed, undid that and relaxed again, and kept any form that was over 0.04 eV lower with no O–O or metal–metal bond. A wider search can still find lower ones. A sputtered or ALD film isn't made so, and its structure may differ.", "known_errors": "Such a form is almost never the stable one, and many sites have none. Of about 2,100, 99% lay over the mean of the two neighbouring charges in HSE06, and a neutral H atom by 1.7 to 3.2 eV. In eight small radicals in r²SCAN, each element's largest principal values were on average within 3% of those of PySCF with all electrons. In another, whose spin lies in a p orbital of O, r²SCAN's isotropic part there was 50% too large, and HSE06's 4%. At a Zn with spin in its d shell, the core's term that is left out can exceed the isotropic coupling. In six defects' cells in r²SCAN, four k-points moved the largest isotropic coupling by at most 3%, though in three the gap closed, so a larger cell, which wasn't tried, might not hold the electron so. LAK's and HSE06's values are at r²SCAN's structure, and would differ at their own. No second code has repeated a film.", "lab_check": "Against the largest principal values at ten nuclei, of interstitial Zn in ZnSe, H in CaF₂, muonium in MgO and the radicals ZnH, GaO and InO, HSE06's median miss was 5%, with eight within 30%, which passes our bars of 15% and three quarters. r²SCAN's was 5%, and LAK's 6%. But the only Ga and In among them, in GaO and InO, were 46 and 68% too small in HSE06, 30 and 44% in r²SCAN, and 10 and 12% in LAK. We found no measured coupling of a vacancy, or in a film.", "series": "Hyperfine couplings: oxygen vacancies in amorphous InGaZnO₄", "cell": {"name": "cell 8, site 101", "atoms_with_no_defect": "In24 Ga24 Zn24 O96", "side_Å": 12.92, "film's_density_g/cm³": 5.84}, "charge": "+1", "metals_about_the_vacant_site_in_the_perfect_film": "InGaZn", "atoms_within_4_Å_of_the_defect_or_described_below,_by_their_numbers_in_this_cell,_xyz_in_Å": "the vacant site: 0.00 0.00 0.00; Ga 40: -0.19 -1.52 -0.97; In 11: -2.06 0.41 0.32; O 126: -1.43 -1.36 1.59; O 74: -0.14 -0.61 -2.51; Zn 59: 2.14 1.59 0.36; O 114: 1.05 -2.58 -0.03; O 142: 2.25 0.94 -1.43; O 85: 0.70 2.64 1.09; Zn 69: 0.37 -2.37 1.76; O 164: -1.51 1.20 2.34; O 118: -1.37 -2.91 -1.07; Ga 42: -0.76 -0.22 3.33; O 132: 0.92 -1.13 3.12; O 84: -2.62 2.13 -0.80; In 20: 1.13 0.88 -3.22; Zn 57: 0.00 2.50 2.91; O 115: 3.06 1.28 2.05; O 119: -3.88 -0.66 -0.54; Ga 45: -2.79 -2.10 2.62; In 16: -0.08 -4.51 -0.41", "about_this_form": ["The perfect film here is a lower form of the cell, to which the search for this defect led."], "electrons": "one more than O²⁻, OH⁻, H⁻ and H₂ need", "spin's_spread": {"r²SCAN": 0.051, "LAK": 0.049, "HSE06": 0.044}, "atom_with_the_most_spin_in_its_sphere": {"r²SCAN": "In 11", "LAK": "In 11", "HSE06": "In 11"}, "nuclei,_which_are_any_H_and_the_atoms_with_the_most_spin_or_contact_density": [{"nucleus": "¹¹⁵In of atom 11", "neighbours": "O at 2.13, 2.24, 2.27, 2.28 and 2.43 Å; nearest metal Ga at 2.98 Å", "from_the_defect_Å": 2.12, "in_the_perfect_film": "O at 2.09, 2.13, 2.21, 2.23, 2.28 and 2.50 Å; nearest metal Ga at 3.04 Å", "moved_from_there_Å": 0.11, "spin_in_s,_p_and_d": {"r²SCAN": "0.082 0.058 0.010", "LAK": "0.087 0.065 0.008", "HSE06": "0.099 0.060 0.011"}, "isotropic_coupling_MHz": {"r²SCAN": 2506, "LAK": 2422, "HSE06": 2767}, "principal_values_MHz": {"r²SCAN": [2438, 2444, 2634], "LAK": [2349, 2354, 2562], "HSE06": [2694, 2699, 2908]}}, {"nucleus": "⁶⁹Ga of atom 40", "neighbours": "O at 1.79, 1.83 and 1.88 Å; nearest metal Zn at 2.91 Å", "from_the_defect_Å": 1.81, "in_the_perfect_film": "O at 1.80, 1.84, 1.89 and 1.90 Å; nearest metal Zn at 2.84 Å", "moved_from_there_Å": 0.36, "spin_in_s,_p_and_d": {"r²SCAN": "0.042 0.058 0.015", "LAK": "0.041 0.057 0.015", "HSE06": "0.043 0.061 0.016"}, "isotropic_coupling_MHz": {"r²SCAN": 792, "LAK": 792, "HSE06": 791}, "principal_values_MHz": {"r²SCAN": [748, 753, 875], "LAK": [744, 749, 882], "HSE06": [745, 750, 877]}}, {"nucleus": "¹⁷O of atom 74", "neighbours_(and_how_many_O_each_metal_has)": "Ga at 1.79 Å (3 O), In at 2.08 Å (5 O), In at 2.21 Å (6 O)", "from_the_defect_Å": 2.58, "in_the_perfect_film": "Ga at 1.80 Å (4 O), In at 2.07 Å (5 O), In at 2.19 Å (6 O)", "moved_from_there_Å": 0.49, "spin_in_s,_p_and_d": {"r²SCAN": "0.007 0.078 0.000", "LAK": "0.008 0.086 0.000", "HSE06": "0.007 0.074 0.000"}, "isotropic_coupling_MHz": {"r²SCAN": -64, "LAK": -68, "HSE06": -61}, "principal_values_MHz": {"r²SCAN": [-48, -48, -95], "LAK": [-52, -52, -100], "HSE06": [-46, -47, -92]}}, {"nucleus": "¹⁷O of atom 126", "neighbours_(and_how_many_O_each_metal_has)": "Ga at 1.86 Å (4 O), Zn at 2.07 Å (4 O), Ga at 2.18 Å (5 O), In at 2.27 Å (5 O)", "from_the_defect_Å": 2.53, "in_the_perfect_film": "Ga at 1.83 Å (4 O), Zn at 2.02 Å (4 O), Ga at 2.14 Å (5 O), In at 2.23 Å (6 O)", "moved_from_there_Å": 0.15, "spin_in_s,_p_and_d": {"r²SCAN": "0.011 0.068 0.000", "LAK": "0.011 0.069 0.000", "HSE06": "0.012 0.068 0.000"}, "isotropic_coupling_MHz": {"r²SCAN": -101, "LAK": -103, "HSE06": -108}, "principal_values_MHz": {"r²SCAN": [-88, -88, -127], "LAK": [-91, -91, -128], "HSE06": [-94, -95, -136]}}, {"nucleus": "⁶⁹Ga of atom 45", "neighbours": "O at 1.82, 1.85, 1.86 and 1.88 Å; nearest metal Ga at 2.85 Å", "from_the_defect_Å": 4.36, "in_the_perfect_film": "O at 1.82, 1.83, 1.84 and 1.89 Å; nearest metal Ga at 2.85 Å", "moved_from_there_Å": 0.12, "spin_in_s,_p_and_d": {"r²SCAN": "0.004 0.004 0.002", "LAK": "0.004 0.004 0.002", "HSE06": "0.004 0.004 0.002"}, "isotropic_coupling_MHz": {"r²SCAN": 83.4, "LAK": 79.2, "HSE06": 74.2}, "principal_values_MHz": {"r²SCAN": [79.4, 80.2, 90.8], "LAK": [74.9, 75.7, 87.0], "HSE06": [70.2, 70.7, 81.7]}}, {"nucleus": "¹¹⁵In of atom 16", "neighbours": "O at 2.05, 2.15, 2.16, 2.26, 2.26 and 2.29 Å; nearest metal Ga at 3.04 Å", "from_the_defect_Å": 4.52, "in_the_perfect_film": "O at 2.07, 2.16, 2.16, 2.24, 2.27 and 2.28 Å; nearest metal Zn at 3.06 Å", "moved_from_there_Å": 0.03, "spin_in_s,_p_and_d": {"r²SCAN": "0.002 0.000 0.000", "LAK": "0.002 0.000 0.000", "HSE06": "0.002 0.000 0.000"}, "isotropic_coupling_MHz": {"r²SCAN": 63.4, "LAK": 51.6, "HSE06": 55.8}, "principal_values_MHz": {"r²SCAN": [62.9, 63.1, 64.1], "LAK": [51.2, 51.3, 52.4], "HSE06": [55.2, 55.4, 56.7]}}], "ESR_pattern's_standard_deviation_mT": {"whole": {"r²SCAN": 259.6, "LAK": 250.9, "HSE06": 286.1}, "without_the_nucleus_that_adds_most": {"r²SCAN": 34.5, "LAK": 33.4, "HSE06": 33.6}}, "run_times": ["r²SCAN single point with spin, and hyperfine couplings, in VASP (167 atoms): 2,202 s on 16 vCPUs (AMD EPYC).", "LAK single point with spin, and hyperfine couplings, in VASP (167 atoms): 2,644 s on 16 vCPUs (AMD EPYC).", "HSE06 single point with spin, and hyperfine couplings, in VASP (167 atoms): 3,415 s on 32 vCPUs (Intel Xeon)."]}